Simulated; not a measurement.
{"material": "amorphous Hf₀.₆Nb₀.₄O₁.₆N₀.₄ on GaN", "family": "amorphous insulators on GaN and silicon carbide", "design": {"channel": "GaN", "host": "Hf", "guest": "Nb", "share": 0.4, "nitrogen": 0.2}, "what": "one periodic stack of amorphous Hf₀.₆Nb₀.₄O₁.₆N₀.₄ and GaN(0001), with two interfaces", "formula": "Ga120Hf21Nb14H18N136O62", "method": "Quenched from the melt with the learned potential PET-MAD, and partly relaxed in r²SCAN with the channel's inner planes held. The barriers use this stack's line-up, HSE06 edges for the channel, and dielectric-dependent PBE0 edges for the vibrating glass. The channel is two mirrored halves, whose backs are capped with hydrogen and face each other across a gap.", "check_against_measurements": {"summary": "Barriers for holes were compared with 18 photoemission values from three groups, mostly of simple oxides on GaN. A change of insulator within one group's values was 0.63 eV off, against 1.03 eV for predicting no change, but among the metal oxides alone it was hardly better than predicting no change. Barriers for electrons failed the same check (1.6 eV off, no better than no change), and oxynitrides, the interface's own dipole and the other properties are unchecked.", "properties": {"barrier for holes": {"bar": "missed, with an error in a change of 0.63 eV, where 0.5 was allowed and predicting no change gives 1.03", "least_change_taken_as_resolved": "0.65 eV"}}, "failed": {"barrier for electrons": "an error in a change of 1.63 eV, against a bar of 0.50 and 1.60 for predicting no change"}}, "known_limit": "Against 12 measured cases on GaN and SiC, ten of this method's conduction edges were within about 0.8 eV, as often high as low. MgO's was about 3 eV too low, and that of an oxide of Al and Ti 1.5 eV too high. So a change in the barrier for electrons between insulators was no better than predicting none.", "caveats": ["By our own rule, a cell is partly crystallised if its cations' strongest Bragg peak is over half a perfect crystal's. Glassy ones have 0.15 to 0.4 of it, and some lie between.", "The hybrid's gaps of these glasses can miss those of real films by about 2 eV either way. Silica's is 9.9 eV against a measured 8.9 (Afanas'ev and Stesmans, 2000), and MgO's barriers on GaN are 2.3 eV for holes and 0.1 for electrons, against a measured 1.2 and 2.8 (Supardan and colleagues, 2019)."], "against_photoemission": "This very pair wasn't compared. In the check's HfO₂ on GaN, the barrier for holes is 0.31 eV above the median of 2 series of measurements (whose values span 1.3 eV). Nitrogen moves the valence edge, and this design may miss by another amount.", "quench_ps": 13.8, "partly_crystallised": false, "strongest_bragg_peak_of_the_cations": 0.38, "barriers_ev": {"electrons": 0.753, "holes": -0.019}, "r2scan_gap_at_one_k_point_ev": 1.547, "largest_force_left_ev_angstrom": 0.248, "structure_from_learned_potential": {"lattice_angstrom": [[9.567, 5.524, 0.0], [-9.567, 5.524, 0.0], [0.0, 0.0, 46.713]], "sites_fractional": [["Ga", 0.9955, 0.4938, 0.6023], ["Ga", 0.1605, 0.8287, 0.5992], ["Ga", 0.9944, 0.9954, 0.5989], ["Ga", 0.1638, 0.3336, 0.6011], ["Ga", 0.3296, 0.6639, 0.6001], ["Ga", 0.3333, 0.1622, 0.5993], ["Ga", 0.4954, 0.4974, 0.6013], ["Ga", 0.6651, 0.8317, 0.6014], ["Ga", 0.4926, 0.9934, 0.6007], ["Ga", 0.663, 0.3306, 0.5935], ["Ga", 0.8315, 0.6637, 0.6007], ["Ga", 0.8317, 0.1618, 0.5994], ["N", 0.16, 0.6607, 0.5876], ["N", 0.3292, 0.9945, 0.5859], ["N", 0.166, 0.1656, 0.5881], ["N", 0.3302, 0.4979, 0.5869], ["N", 0.4981, 0.8315, 0.5866], ["N", 0.4972, 0.3316, 0.5858], ["N", 0.6633, 0.6626, 0.5876], ["N", 0.8269, 0.9968, 0.5853], ["N", 0.6616, 0.1617, 0.5879], ["N", 0.8313, 0.4972, 0.5868], ["N", 0.9962, 0.827, 0.5856], ["N", 0.9963, 0.3306, 0.5864], ["Ga", 0.1658, 0.6657, 0.5454], ["Ga", 0.3329, 0.999, 0.5446], ["Ga", 0.1662, 0.1668, 0.5454], ["Ga", 0.3328, 0.4998, 0.5452], ["Ga", 0.5003, 0.8329, 0.5451], ["Ga", 0.4984, 0.3337, 0.5439], ["Ga", 0.6664, 0.6666, 0.5455], ["Ga", 0.832, 0.9989, 0.5444], ["Ga", 0.6661, 0.1642, 0.5445], ["Ga", 0.8354, 0.5018, 0.5445], ["Ga", 0.9996, 0.8324, 0.5445], ["Ga", 1.0, 0.3335, 0.5451], ["N", 0.0, 0.5, 0.5313], ["N", 0.1667, 0.8333, 0.5313], ["N", 0.0, 0.0, 0.5313], ["N", 0.1667, 0.3333, 0.5313], ["N", 0.3333, 0.6667, 0.5313], ["N", 0.3333, 0.1667, 0.5313], ["N", 0.5, 0.5, 0.5313], ["N", 0.6667, 0.8333, 0.5313], ["N", 0.5, 0.0, 0.5313], ["N", 0.6667, 0.3333, 0.5313], ["N", 0.8333, 0.6667, 0.5313], ["N", 0.8333, 0.1667, 0.5313], ["Ga", 0.0, 0.5, 0.4894], ["Ga", 0.1667, 0.8333, 0.4894], ["Ga", 0.0, 0.0, 0.4894], ["Ga", 0.1667, 0.3333, 0.4894], ["Ga", 0.3333, 0.6667, 0.4894], ["Ga", 0.3333, 0.1667, 0.4894], ["Ga", 0.5, 0.5, 0.4894], ["Ga", 0.6667, 0.8333, 0.4894], ["Ga", 0.5, 0.0, 0.4894], ["Ga", 0.6667, 0.3333, 0.4894], ["Ga", 0.8333, 0.6667, 0.4894], ["Ga", 0.8333, 0.1667, 0.4894], ["N", 0.1667, 0.6667, 0.4757], ["N", 0.3333, 1.0, 0.4757], ["N", 0.1667, 0.1667, 0.4757], ["N", 0.3333, 0.5, 0.4757], ["N", 0.5, 0.8333, 0.4757], ["N", 0.5, 0.3333, 0.4757], ["N", 0.6667, 0.6667, 0.4757], ["N", 0.8333, 1.0, 0.4757], ["N", 0.6667, 0.1667, 0.4757], ["N", 0.8333, 0.5, 0.4757], ["N", 0.0, 0.8333, 0.4757], ["N", 1.0, 0.3333, 0.4757], ["Ga", 0.1667, 0.6667, 0.4338], ["Ga", 0.3333, 1.0, 0.4338], ["Ga", 0.1667, 0.1667, 0.4338], ["Ga", 0.3333, 0.5, 0.4338], ["Ga", 0.5, 0.8333, 0.4338], ["Ga", 0.5, 0.3333, 0.4338], ["Ga", 0.6667, 0.6667, 0.4338], ["Ga", 0.8333, 1.0, 0.4338], ["Ga", 0.6667, 0.1667, 0.4338], ["Ga", 0.8333, 0.5, 0.4338], ["Ga", 0.0, 0.8333, 0.4338], ["Ga", 1.0, 0.3333, 0.4338], ["N", 0.0, 0.5, 0.4201], ["N", 0.1667, 0.8333, 0.4201], ["N", 0.0, 0.0, 0.4201], ["N", 0.1667, 0.3333, 0.4201], ["N", 0.3333, 0.6667, 0.4201], ["N", 0.3333, 0.1667, 0.4201], ["N", 0.5, 0.5, 0.4201], ["N", 0.6667, 0.8333, 0.4201], ["N", 0.5, 0.0, 0.4201], ["N", 0.6667, 0.3333, 0.4201], ["N", 0.8333, 0.6667, 0.4201], ["N", 0.8333, 0.1667, 0.4201], ["Ga", 0.0, 0.5, 0.3782], ["Ga", 0.1667, 0.8333, 0.3782], ["Ga", 0.0, 0.0, 0.3782], ["Ga", 0.1667, 0.3333, 0.3782], ["Ga", 0.3333, 0.6667, 0.3782], ["Ga", 0.3333, 0.1667, 0.3782], ["Ga", 0.5, 0.5, 0.3782], ["Ga", 0.6667, 0.8333, 0.3782], ["Ga", 0.5, 0.0, 0.3782], ["Ga", 0.6667, 0.3333, 0.3782], ["Ga", 0.8333, 0.6667, 0.3782], ["Ga", 0.8333, 0.1667, 0.3782], ["N", 0.1667, 0.6667, 0.3645], ["N", 0.3333, 1.0, 0.3645], ["N", 0.1667, 0.1667, 0.3645], ["N", 0.3333, 0.5, 0.3645], ["N", 0.5, 0.8333, 0.3645], ["N", 0.5, 0.3333, 0.3645], ["N", 0.6667, 0.6667, 0.3645], ["N", 0.8333, 1.0, 0.3645], ["N", 0.6667, 0.1667, 0.3645], ["N", 0.8333, 0.5, 0.3645], ["N", 0.0, 0.8333, 0.3645], ["N", 1.0, 0.3333, 0.3645], ["H", 0.3333, 1.0, 0.3427], ["H", 0.1667, 0.1667, 0.3427], ["H", 0.3333, 0.5, 0.3427], ["H", 0.5, 0.8333, 0.3427], ["H", 0.6667, 0.6667, 0.3427], ["H", 0.6667, 0.1667, 0.3427], ["H", 0.8333, 0.5, 0.3427], ["H", 0.0, 0.8333, 0.3427], ["H", 1.0, 0.3333, 0.3427], ["Ga", 0.0006, 0.5072, 0.0015], ["Ga", 0.1683, 0.8419, 0.0009], ["Ga", 0.9988, 0.0068, 0.9989], ["Ga", 0.1691, 0.3396, 0.0003], ["Ga", 0.3362, 0.6726, 0.9999], ["Ga", 0.334, 0.1713, 0.0008], ["Ga", 0.5008, 0.5067, 0.0017], ["Ga", 0.6675, 0.8434, 0.9991], ["Ga", 0.499, 0.0033, 0.0002], ["Ga", 0.6699, 0.3423, 0.9999], ["Ga", 0.836, 0.6741, 0.0001], ["Ga", 0.8365, 0.1731, 0.0009], ["N", 0.1708, 0.6752, 0.0132], ["N", 0.3348, 0.0065, 0.0146], ["N", 0.1669, 0.1712, 0.013], ["N", 0.3344, 0.5058, 0.0144], ["N", 0.5008, 0.8383, 0.0141], ["N", 0.5009, 0.3387, 0.0138], ["N", 0.6679, 0.6747, 0.0134], ["N", 0.8339, 0.0055, 0.014], ["N", 0.6674, 0.1726, 0.0125], ["N", 0.8327, 0.5068, 0.0148], ["N", 0.0012, 0.841, 0.0139], ["N", 0.0026, 0.339, 0.0146], ["Ga", 0.1677, 0.668, 0.0555], ["Ga", 0.3336, 0.0007, 0.0559], ["Ga", 0.1663, 0.1668, 0.0553], ["Ga", 0.3333, 0.5008, 0.0559], ["Ga", 0.5004, 0.8337, 0.0556], ["Ga", 0.5003, 0.3339, 0.0557], ["Ga", 0.6673, 0.6682, 0.0554], ["Ga", 0.8335, 0.0002, 0.0555], ["Ga", 0.6668, 0.1675, 0.0552], ["Ga", 0.833, 0.5009, 0.056], ["Ga", 0.0, 0.8344, 0.0555], ["Ga", 0.0005, 0.3338, 0.0559], ["N", 0.0, 0.5, 0.0693], ["N", 0.1667, 0.8333, 0.0693], ["N", 0.0, 0.0, 0.0693], ["N", 0.1667, 0.3333, 0.0693], ["N", 0.3333, 0.6667, 0.0693], ["N", 0.3333, 0.1667, 0.0693], ["N", 0.5, 0.5, 0.0693], ["N", 0.6667, 0.8333, 0.0693], ["N", 0.5, 0.0, 0.0693], ["N", 0.6667, 0.3333, 0.0693], ["N", 0.8333, 0.6667, 0.0693], ["N", 0.8333, 0.1667, 0.0693], ["Ga", 0.0, 0.5, 0.1112], ["Ga", 0.1667, 0.8333, 0.1112], ["Ga", 0.0, 0.0, 0.1112], ["Ga", 0.1667, 0.3333, 0.1112], ["Ga", 0.3333, 0.6667, 0.1112], ["Ga", 0.3333, 0.1667, 0.1112], ["Ga", 0.5, 0.5, 0.1112], ["Ga", 0.6667, 0.8333, 0.1112], ["Ga", 0.5, 0.0, 0.1112], ["Ga", 0.6667, 0.3333, 0.1112], ["Ga", 0.8333, 0.6667, 0.1112], ["Ga", 0.8333, 0.1667, 0.1112], ["N", 0.1667, 0.6667, 0.1249], ["N", 0.3333, 1.0, 0.1249], ["N", 0.1667, 0.1667, 0.1249], ["N", 0.3333, 0.5, 0.1249], ["N", 0.5, 0.8333, 0.1249], ["N", 0.5, 0.3333, 0.1249], ["N", 0.6667, 0.6667, 0.1249], ["N", 0.8333, 1.0, 0.1249], ["N", 0.6667, 0.1667, 0.1249], ["N", 0.8333, 0.5, 0.1249], ["N", 0.0, 0.8333, 0.1249], ["N", 1.0, 0.3333, 0.1249], ["Ga", 0.1667, 0.6667, 0.1668], ["Ga", 0.3333, 1.0, 0.1668], ["Ga", 0.1667, 0.1667, 0.1668], ["Ga", 0.3333, 0.5, 0.1668], ["Ga", 0.5, 0.8333, 0.1668], ["Ga", 0.5, 0.3333, 0.1668], ["Ga", 0.6667, 0.6667, 0.1668], ["Ga", 0.8333, 1.0, 0.1668], ["Ga", 0.6667, 0.1667, 0.1668], ["Ga", 0.8333, 0.5, 0.1668], ["Ga", 0.0, 0.8333, 0.1668], ["Ga", 1.0, 0.3333, 0.1668], ["N", 0.0, 0.5, 0.1805], ["N", 0.1667, 0.8333, 0.1805], ["N", 0.0, 0.0, 0.1805], ["N", 0.1667, 0.3333, 0.1805], ["N", 0.3333, 0.6667, 0.1805], ["N", 0.3333, 0.1667, 0.1805], ["N", 0.5, 0.5, 0.1805], ["N", 0.6667, 0.8333, 0.1805], ["N", 0.5, 0.0, 0.1805], ["N", 0.6667, 0.3333, 0.1805], ["N", 0.8333, 0.6667, 0.1805], ["N", 0.8333, 0.1667, 0.1805], ["Ga", 0.0, 0.5, 0.2224], ["Ga", 0.1667, 0.8333, 0.2224], ["Ga", 0.0, 0.0, 0.2224], ["Ga", 0.1667, 0.3333, 0.2224], ["Ga", 0.3333, 0.6667, 0.2224], ["Ga", 0.3333, 0.1667, 0.2224], ["Ga", 0.5, 0.5, 0.2224], ["Ga", 0.6667, 0.8333, 0.2224], ["Ga", 0.5, 0.0, 0.2224], ["Ga", 0.6667, 0.3333, 0.2224], ["Ga", 0.8333, 0.6667, 0.2224], ["Ga", 0.8333, 0.1667, 0.2224], ["N", 0.1667, 0.6667, 0.2361], ["N", 0.3333, 1.0, 0.2361], ["N", 0.1667, 0.1667, 0.2361], ["N", 0.3333, 0.5, 0.2361], ["N", 0.5, 0.8333, 0.2361], ["N", 0.5, 0.3333, 0.2361], ["N", 0.6667, 0.6667, 0.2361], ["N", 0.8333, 1.0, 0.2361], ["N", 0.6667, 0.1667, 0.2361], ["N", 0.8333, 0.5, 0.2361], ["N", 0.0, 0.8333, 0.2361], ["N", 1.0, 0.3333, 0.2361], ["H", 0.3333, 1.0, 0.2579], ["H", 0.1667, 0.1667, 0.2579], ["H", 0.3333, 0.5, 0.2579], ["H", 0.5, 0.8333, 0.2579], ["H", 0.6667, 0.6667, 0.2579], ["H", 0.6667, 0.1667, 0.2579], ["H", 0.8333, 0.5, 0.2579], ["H", 0.0, 0.8333, 0.2579], ["H", 1.0, 0.3333, 0.2579], ["O", 0.0265, 0.1781, 0.6893], ["N", 0.9592, 0.2475, 0.8366], ["O", 0.8371, 0.1577, 0.6392], ["O", 0.1374, 0.3443, 0.6399], ["O", 0.8616, 0.1798, 0.9611], ["N", 0.3371, 0.8712, 0.9072], ["Nb", 0.8124, 0.7956, 0.6575], ["Hf", 0.4978, 0.3352, 0.9364], ["N", 0.8747, 0.5868, 0.7021], ["Nb", 0.8329, 0.4702, 0.6723], ["O", 0.9605, 0.2057, 0.9064], ["N", 0.6665, 0.8595, 0.9583], ["Hf", 0.8268, 0.0281, 0.9306], ["O", 0.4343, 0.3744, 0.8553], ["N", 0.4599, 0.9769, 0.9603], ["N", 0.9974, 0.2248, 0.7728], ["O", 0.5516, 0.6715, 0.8566], ["Hf", 0.6762, 0.6944, 0.9393], ["O", 0.149, 0.5184, 0.7966], ["Nb", 0.7233, 0.4502, 0.8296], ["O", 0.5631, 0.9475, 0.8533], ["O", 0.769, 0.8835, 0.7907], ["O", 0.3374, 0.881, 0.6907], ["Hf", 0.1628, 0.6761, 0.8913], ["O", 0.3853, 0.4014, 0.9104], ["Hf", 0.078, 0.0512, 0.7102], ["O", 0.0266, 0.5114, 0.865], ["O", 0.4993, 0.5103, 0.9607], ["O", 0.6886, 0.7058, 0.6962], ["N", 0.448, 0.8616, 0.7971], ["Hf", 0.9113, 0.306, 0.8743], ["N", 0.8419, 0.689, 0.9594], ["O", 0.0123, 0.6909, 0.9141], ["O", 0.9848, 0.0068, 0.9589], ["O", 0.6535, 0.5179, 0.9147], ["O", 0.1832, 0.5196, 0.9131], ["N", 0.7289, 0.1536, 0.7951], ["O", 0.5706, 0.2953, 0.8161], ["O", 0.5958, 0.9586, 0.6931], ["O", 0.4267, 0.6979, 0.696], ["Nb", 0.5341, 0.044, 0.783], ["Hf", 0.8564, 0.7378, 0.7226], ["O", 0.2026, 0.1612, 0.7417], ["O", 0.178, 0.0792, 0.8388], ["O", 0.8334, 0.8516, 0.9145], ["Nb", 0.3389, 0.0006, 0.9371], ["O", 0.1286, 0.7653, 0.7956], ["Hf", 0.1064, 0.632, 0.826], ["O", 0.462, 0.6369, 0.8032], ["N", 0.981, 0.4985, 0.9624], ["O", 0.4799, 0.1717, 0.9129], ["O", 0.3788, 0.1543, 0.6375], ["O", 0.6384, 0.0157, 0.7481], ["Hf", 0.6452, 0.6871, 0.7862], ["Nb", 0.9218, 0.2971, 0.8029], ["O", 0.6733, 0.6262, 0.7479], ["Nb", 0.4762, 0.8824, 0.7235], ["Hf", 0.8193, 0.038, 0.7636], ["O", 0.8953, 0.4694, 0.8155], ["Hf", 0.0046, 0.3559, 0.9402], ["O", 0.4629, 0.4501, 0.6388], ["O", 0.338, 0.6851, 0.6391], ["O", 0.1641, 0.9985, 0.9096], ["N", 0.6395, 0.8083, 0.6424], ["O", 0.6675, 0.3705, 0.9599], ["O", 0.1639, 0.8515, 0.6393], ["Hf", 0.5084, 0.5975, 0.7184], ["O", 0.4276, 0.4098, 0.7024], ["Nb", 0.4675, 0.7737, 0.8364], ["O", 0.0627, 0.8661, 0.7382], ["Nb", 0.3045, 0.9761, 0.662], ["O", 0.3212, 0.4915, 0.7499], ["N", 0.9311, 0.9329, 0.6351], ["O", 0.4689, 0.9707, 0.6411], ["O", 0.4207, 0.0063, 0.7439], ["O", 0.9613, 0.4644, 0.641], ["Hf", 0.2046, 0.2996, 0.7666], ["O", 0.8878, 0.9614, 0.7332], ["O", 0.4028, 0.0842, 0.856], ["O", 0.7252, 0.5876, 0.8066], ["O", 0.7106, 0.5317, 0.8632], ["O", 0.8161, 0.6336, 0.641], ["Nb", 0.323, 0.5064, 0.936], ["N", 0.1898, 0.3717, 0.9598], ["Hf", 0.5032, 0.8504, 0.9319], ["Nb", 0.9777, 0.2765, 0.6631], ["O", 0.3127, 0.3028, 0.7997], ["O", 0.8749, 0.3861, 0.9124], ["O", 0.3533, 0.1775, 0.9606], ["O", 0.1692, 0.8823, 0.9613], ["O", 0.2604, 0.0956, 0.6852], ["Hf", 0.5628, 0.0862, 0.8811], ["O", 0.6353, 0.3518, 0.6688], ["O", 0.1129, 0.779, 0.8585], ["O", 0.5066, 0.6726, 0.9139], ["O", 0.5151, 0.7499, 0.7478], ["N", 0.6571, 0.0145, 0.9099], ["Hf", 0.2076, 0.9775, 0.8692], ["O", 0.8895, 0.3453, 0.6887], ["N", 0.3546, 0.0622, 0.7923], ["O", 0.3598, 0.6707, 0.9596], ["N", 0.2913, 0.6925, 0.8508], ["Hf", 0.3245, 0.649, 0.7738], ["Nb", 0.4901, 0.8122, 0.6608], ["Hf", 0.8506, 0.522, 0.9369], ["O", 0.2697, 0.7479, 0.7451], ["Hf", 0.4426, 0.3196, 0.6677], ["O", 0.7169, 0.2594, 0.8638], ["Nb", 0.3576, 0.1832, 0.8201], ["Hf", 0.004, 0.8612, 0.9357], ["O", 0.9557, 0.8659, 0.6881], ["Nb", 0.5353, 0.5201, 0.8775], ["Hf", 0.2184, 0.8883, 0.7627]]}, "structure_after_r2scan": {"lattice_angstrom": [[9.567, 5.524, 0.0], [-9.567, 5.524, 0.0], [0.0, 0.0, 46.713]], "sites_fractional": [["Ga", 0.9963, 0.4946, 0.602], ["Ga", 0.1615, 0.83, 0.6], ["Ga", 0.9945, 0.9956, 0.6003], ["Ga", 0.1644, 0.3353, 0.6014], ["Ga", 0.3307, 0.6652, 0.6007], ["Ga", 0.3346, 0.1632, 0.5997], ["Ga", 0.4948, 0.4975, 0.6014], ["Ga", 0.6653, 0.8315, 0.6023], ["Ga", 0.4927, 0.9942, 0.6015], ["Ga", 0.6632, 0.3313, 0.5946], ["Ga", 0.8316, 0.6639, 0.6008], ["Ga", 0.8322, 0.1629, 0.5999], ["N", 0.1615, 0.6624, 0.5877], ["N", 0.3298, 0.995, 0.5861], ["N", 0.1662, 0.166, 0.5885], ["N", 0.3305, 0.4993, 0.5869], ["N", 0.4992, 0.8328, 0.5869], ["N", 0.4978, 0.3323, 0.5859], ["N", 0.6637, 0.6631, 0.5877], ["N", 0.8279, 0.9971, 0.586], ["N", 0.6618, 0.1623, 0.588], ["N", 0.8314, 0.4975, 0.5867], ["N", 0.9969, 0.8284, 0.5861], ["N", 0.9964, 0.3308, 0.5863], ["Ga", 0.1662, 0.6661, 0.5456], ["Ga", 0.333, 0.9989, 0.5449], ["Ga", 0.1661, 0.1668, 0.5458], ["Ga", 0.3328, 0.5001, 0.5453], ["Ga", 0.5005, 0.8332, 0.5455], ["Ga", 0.4987, 0.3338, 0.5442], ["Ga", 0.6663, 0.6667, 0.5458], ["Ga", 0.8321, 0.9989, 0.545], ["Ga", 0.6659, 0.1643, 0.5449], ["Ga", 0.835, 0.5015, 0.5446], ["Ga", 0.9998, 0.8327, 0.5449], ["Ga", 1.0, 0.3334, 0.5451], ["N", 0.0, 0.5, 0.5313], ["N", 0.1667, 0.8333, 0.5313], ["N", 0.0, 0.0, 0.5313], ["N", 0.1667, 0.3333, 0.5313], ["N", 0.3333, 0.6667, 0.5313], ["N", 0.3333, 0.1667, 0.5313], ["N", 0.5, 0.5, 0.5313], ["N", 0.6667, 0.8333, 0.5313], ["N", 0.5, 0.0, 0.5313], ["N", 0.6667, 0.3333, 0.5313], ["N", 0.8333, 0.6667, 0.5313], ["N", 0.8333, 0.1667, 0.5313], ["Ga", 0.0, 0.5, 0.4894], ["Ga", 0.1667, 0.8333, 0.4894], ["Ga", 0.0, 0.0, 0.4894], ["Ga", 0.1667, 0.3333, 0.4894], ["Ga", 0.3333, 0.6667, 0.4894], ["Ga", 0.3333, 0.1667, 0.4894], ["Ga", 0.5, 0.5, 0.4894], ["Ga", 0.6667, 0.8333, 0.4894], ["Ga", 0.5, 0.0, 0.4894], ["Ga", 0.6667, 0.3333, 0.4894], ["Ga", 0.8333, 0.6667, 0.4894], ["Ga", 0.8333, 0.1667, 0.4894], ["N", 0.1667, 0.6667, 0.4757], ["N", 0.3333, 1.0, 0.4757], ["N", 0.1667, 0.1667, 0.4757], ["N", 0.3333, 0.5, 0.4757], ["N", 0.5, 0.8333, 0.4757], ["N", 0.5, 0.3333, 0.4757], ["N", 0.6667, 0.6667, 0.4757], ["N", 0.8333, 1.0, 0.4757], ["N", 0.6667, 0.1667, 0.4757], ["N", 0.8333, 0.5, 0.4757], ["N", 0.0, 0.8333, 0.4757], ["N", 1.0, 0.3333, 0.4757], ["Ga", 0.1667, 0.6667, 0.4338], ["Ga", 0.3333, 1.0, 0.4338], ["Ga", 0.1667, 0.1667, 0.4338], ["Ga", 0.3333, 0.5, 0.4338], ["Ga", 0.5, 0.8333, 0.4338], ["Ga", 0.5, 0.3333, 0.4338], ["Ga", 0.6667, 0.6667, 0.4338], ["Ga", 0.8333, 1.0, 0.4338], ["Ga", 0.6667, 0.1667, 0.4338], ["Ga", 0.8333, 0.5, 0.4338], ["Ga", 0.0, 0.8333, 0.4338], ["Ga", 1.0, 0.3333, 0.4338], ["N", 0.0, 0.5, 0.4201], ["N", 0.1667, 0.8333, 0.4201], ["N", 0.0, 0.0, 0.4201], ["N", 0.1667, 0.3333, 0.4201], ["N", 0.3333, 0.6667, 0.4201], ["N", 0.3333, 0.1667, 0.4201], ["N", 0.5, 0.5, 0.4201], ["N", 0.6667, 0.8333, 0.4201], ["N", 0.5, 0.0, 0.4201], ["N", 0.6667, 0.3333, 0.4201], ["N", 0.8333, 0.6667, 0.4201], ["N", 0.8333, 0.1667, 0.4201], ["Ga", 0.0, 0.5, 0.3782], ["Ga", 0.1667, 0.8333, 0.3782], ["Ga", 0.0, 0.0, 0.3782], ["Ga", 0.1667, 0.3333, 0.3782], ["Ga", 0.3333, 0.6667, 0.3782], ["Ga", 0.3333, 0.1667, 0.3782], ["Ga", 0.5, 0.5, 0.3782], ["Ga", 0.6667, 0.8333, 0.3782], ["Ga", 0.5, 0.0, 0.3782], ["Ga", 0.6667, 0.3333, 0.3782], ["Ga", 0.8333, 0.6667, 0.3782], ["Ga", 0.8333, 0.1667, 0.3782], ["N", 0.1667, 0.6667, 0.3645], ["N", 0.3333, 1.0, 0.3645], ["N", 0.1667, 0.1667, 0.3645], ["N", 0.3333, 0.5, 0.3645], ["N", 0.5, 0.8333, 0.3645], ["N", 0.5, 0.3333, 0.3645], ["N", 0.6667, 0.6667, 0.3645], ["N", 0.8333, 1.0, 0.3645], ["N", 0.6667, 0.1667, 0.3645], ["N", 0.8333, 0.5, 0.3645], ["N", 0.0, 0.8333, 0.3645], ["N", 1.0, 0.3333, 0.3645], ["H", 0.3333, 1.0, 0.3427], ["H", 0.1667, 0.1667, 0.3427], ["H", 0.3333, 0.5, 0.3427], ["H", 0.5, 0.8333, 0.3427], ["H", 0.6667, 0.6667, 0.3427], ["H", 0.6667, 0.1667, 0.3427], ["H", 0.8333, 0.5, 0.3427], ["H", 0.0, 0.8333, 0.3427], ["H", 1.0, 0.3333, 0.3427], ["Ga", 0.0027, 0.5039, 0.0013], ["Ga", 0.17, 0.8394, 0.001], ["Ga", 0.0006, 0.0032, 0.999], ["Ga", 0.1723, 0.3372, 0.9999], ["Ga", 0.3381, 0.6693, 0.9996], ["Ga", 0.3357, 0.1682, 0.0003], ["Ga", 0.5026, 0.5034, 0.0011], ["Ga", 0.6698, 0.8402, 0.9991], ["Ga", 0.5001, 0.0001, 0.0001], ["Ga", 0.6717, 0.3393, 0.9998], ["Ga", 0.8378, 0.6707, 0.9996], ["Ga", 0.8393, 0.1701, 0.001], ["N", 0.1729, 0.673, 0.0132], ["N", 0.3363, 0.0042, 0.0146], ["N", 0.1689, 0.1685, 0.0129], ["N", 0.3371, 0.5036, 0.0143], ["N", 0.5024, 0.8355, 0.014], ["N", 0.5026, 0.336, 0.0135], ["N", 0.6695, 0.6712, 0.0132], ["N", 0.8363, 0.0028, 0.0141], ["N", 0.6695, 0.1699, 0.0124], ["N", 0.8346, 0.5038, 0.0147], ["N", 0.0027, 0.838, 0.0138], ["N", 0.0056, 0.3364, 0.0145], ["Ga", 0.168, 0.6678, 0.0553], ["Ga", 0.3337, 0.0005, 0.0559], ["Ga", 0.1665, 0.1667, 0.0551], ["Ga", 0.3336, 0.5005, 0.0557], ["Ga", 0.5005, 0.8334, 0.0554], ["Ga", 0.5004, 0.3337, 0.0555], ["Ga", 0.6674, 0.6677, 0.0551], ["Ga", 0.8337, 0.9999, 0.0555], ["Ga", 0.667, 0.1672, 0.0551], ["Ga", 0.8332, 0.5007, 0.0558], ["Ga", 1.0, 0.834, 0.0554], ["Ga", 0.001, 0.3336, 0.0558], ["N", 0.0, 0.5, 0.0693], ["N", 0.1667, 0.8333, 0.0693], ["N", 0.0, 0.0, 0.0693], ["N", 0.1667, 0.3333, 0.0693], ["N", 0.3333, 0.6667, 0.0693], ["N", 0.3333, 0.1667, 0.0693], ["N", 0.5, 0.5, 0.0693], ["N", 0.6667, 0.8333, 0.0693], ["N", 0.5, 0.0, 0.0693], ["N", 0.6667, 0.3333, 0.0693], ["N", 0.8333, 0.6667, 0.0693], ["N", 0.8333, 0.1667, 0.0693], ["Ga", 0.0, 0.5, 0.1112], ["Ga", 0.1667, 0.8333, 0.1112], ["Ga", 0.0, 0.0, 0.1112], ["Ga", 0.1667, 0.3333, 0.1112], ["Ga", 0.3333, 0.6667, 0.1112], ["Ga", 0.3333, 0.1667, 0.1112], ["Ga", 0.5, 0.5, 0.1112], ["Ga", 0.6667, 0.8333, 0.1112], ["Ga", 0.5, 0.0, 0.1112], ["Ga", 0.6667, 0.3333, 0.1112], ["Ga", 0.8333, 0.6667, 0.1112], ["Ga", 0.8333, 0.1667, 0.1112], ["N", 0.1667, 0.6667, 0.1249], ["N", 0.3333, 1.0, 0.1249], ["N", 0.1667, 0.1667, 0.1249], ["N", 0.3333, 0.5, 0.1249], ["N", 0.5, 0.8333, 0.1249], ["N", 0.5, 0.3333, 0.1249], ["N", 0.6667, 0.6667, 0.1249], ["N", 0.8333, 1.0, 0.1249], ["N", 0.6667, 0.1667, 0.1249], ["N", 0.8333, 0.5, 0.1249], ["N", 0.0, 0.8333, 0.1249], ["N", 1.0, 0.3333, 0.1249], ["Ga", 0.1667, 0.6667, 0.1668], ["Ga", 0.3333, 1.0, 0.1668], ["Ga", 0.1667, 0.1667, 0.1668], ["Ga", 0.3333, 0.5, 0.1668], ["Ga", 0.5, 0.8333, 0.1668], ["Ga", 0.5, 0.3333, 0.1668], ["Ga", 0.6667, 0.6667, 0.1668], ["Ga", 0.8333, 1.0, 0.1668], ["Ga", 0.6667, 0.1667, 0.1668], ["Ga", 0.8333, 0.5, 0.1668], ["Ga", 0.0, 0.8333, 0.1668], ["Ga", 1.0, 0.3333, 0.1668], ["N", 0.0, 0.5, 0.1805], ["N", 0.1667, 0.8333, 0.1805], ["N", 0.0, 0.0, 0.1805], ["N", 0.1667, 0.3333, 0.1805], ["N", 0.3333, 0.6667, 0.1805], ["N", 0.3333, 0.1667, 0.1805], ["N", 0.5, 0.5, 0.1805], ["N", 0.6667, 0.8333, 0.1805], ["N", 0.5, 0.0, 0.1805], ["N", 0.6667, 0.3333, 0.1805], ["N", 0.8333, 0.6667, 0.1805], ["N", 0.8333, 0.1667, 0.1805], ["Ga", 0.0, 0.5, 0.2224], ["Ga", 0.1667, 0.8333, 0.2224], ["Ga", 0.0, 0.0, 0.2224], ["Ga", 0.1667, 0.3333, 0.2224], ["Ga", 0.3333, 0.6667, 0.2224], ["Ga", 0.3333, 0.1667, 0.2224], ["Ga", 0.5, 0.5, 0.2224], ["Ga", 0.6667, 0.8333, 0.2224], ["Ga", 0.5, 0.0, 0.2224], ["Ga", 0.6667, 0.3333, 0.2224], ["Ga", 0.8333, 0.6667, 0.2224], ["Ga", 0.8333, 0.1667, 0.2224], ["N", 0.1667, 0.6667, 0.2361], ["N", 0.3333, 1.0, 0.2361], ["N", 0.1667, 0.1667, 0.2361], ["N", 0.3333, 0.5, 0.2361], ["N", 0.5, 0.8333, 0.2361], ["N", 0.5, 0.3333, 0.2361], ["N", 0.6667, 0.6667, 0.2361], ["N", 0.8333, 1.0, 0.2361], ["N", 0.6667, 0.1667, 0.2361], ["N", 0.8333, 0.5, 0.2361], ["N", 0.0, 0.8333, 0.2361], ["N", 1.0, 0.3333, 0.2361], ["H", 0.3333, 1.0, 0.2579], ["H", 0.1667, 0.1667, 0.2579], ["H", 0.3333, 0.5, 0.2579], ["H", 0.5, 0.8333, 0.2579], ["H", 0.6667, 0.6667, 0.2579], ["H", 0.6667, 0.1667, 0.2579], ["H", 0.8333, 0.5, 0.2579], ["H", 0.0, 0.8333, 0.2579], ["H", 1.0, 0.3333, 0.2579], ["O", 0.0249, 0.1922, 0.6891], ["N", 0.9641, 0.2236, 0.8399], ["O", 0.8357, 0.163, 0.6395], ["O", 0.1378, 0.3511, 0.6396], ["O", 0.8716, 0.1743, 0.9617], ["N", 0.3429, 0.863, 0.9069], ["Nb", 0.8198, 0.7981, 0.6594], ["Hf", 0.5022, 0.3259, 0.9361], ["N", 0.8674, 0.5981, 0.7006], ["Nb", 0.8315, 0.4794, 0.6718], ["O", 0.9693, 0.1978, 0.9075], ["N", 0.6727, 0.8527, 0.9585], ["Hf", 0.8338, 0.0224, 0.9309], ["O", 0.4845, 0.3455, 0.8508], ["N", 0.462, 0.9721, 0.9605], ["N", 0.9957, 0.192, 0.776], ["O", 0.5552, 0.6393, 0.8556], ["Hf", 0.6807, 0.6882, 0.9384], ["O", 0.1483, 0.4784, 0.7981], ["Nb", 0.7047, 0.3949, 0.8313], ["O", 0.5681, 0.9248, 0.8558], ["O", 0.767, 0.8452, 0.792], ["O", 0.3384, 0.8945, 0.6924], ["Hf", 0.1649, 0.6623, 0.8908], ["O", 0.4005, 0.3975, 0.9073], ["Hf", 0.0744, 0.0679, 0.7093], ["O", 0.0326, 0.4906, 0.8665], ["O", 0.5051, 0.5031, 0.9601], ["O", 0.6903, 0.7227, 0.6978], ["N", 0.4587, 0.8603, 0.7994], ["Hf", 0.9082, 0.2848, 0.8753], ["N", 0.8449, 0.6808, 0.9589], ["O", 0.0176, 0.6828, 0.9137], ["O", 0.9898, 0.9984, 0.9591], ["O", 0.6633, 0.5106, 0.9138], ["O", 0.1895, 0.5121, 0.9133], ["N", 0.7371, 0.1286, 0.7974], ["O", 0.5648, 0.2256, 0.812], ["O", 0.5954, 0.961, 0.6932], ["O", 0.4271, 0.7021, 0.6961], ["Nb", 0.5371, 0.042, 0.7856], ["Hf", 0.8555, 0.7462, 0.7248], ["O", 0.2008, 0.1729, 0.7407], ["O", 0.1786, 0.0718, 0.8401], ["O", 0.8379, 0.8451, 0.9145], ["Nb", 0.3408, 0.9915, 0.9363], ["O", 0.1663, 0.7221, 0.7927], ["Hf", 0.1051, 0.5956, 0.8269], ["O", 0.4583, 0.6259, 0.8026], ["N", 0.9862, 0.4914, 0.9623], ["O", 0.4843, 0.1634, 0.9127], ["O", 0.3832, 0.1568, 0.6373], ["O", 0.641, 0.0156, 0.75], ["Hf", 0.6377, 0.6494, 0.7886], ["Nb", 0.9265, 0.2698, 0.8054], ["O", 0.6665, 0.6171, 0.7484], ["Nb", 0.4802, 0.8848, 0.7247], ["Hf", 0.8098, 0.012, 0.7677], ["O", 0.8864, 0.4385, 0.8177], ["Hf", 0.0131, 0.35, 0.9405], ["O", 0.458, 0.4502, 0.6387], ["O", 0.3446, 0.6894, 0.6393], ["O", 0.167, 0.9863, 0.9088], ["N", 0.6459, 0.8099, 0.6432], ["O", 0.6709, 0.3636, 0.9598], ["O", 0.1657, 0.851, 0.6398], ["Hf", 0.5072, 0.6013, 0.7192], ["O", 0.4303, 0.4172, 0.702], ["Nb", 0.4723, 0.7571, 0.8367], ["O", 0.0473, 0.8422, 0.7443], ["Nb", 0.3054, 0.9802, 0.6625], ["O", 0.3195, 0.493, 0.7506], ["N", 0.9355, 0.9363, 0.6369], ["O", 0.4697, 0.9715, 0.6416], ["O", 0.422, 0.0035, 0.7465], ["O", 0.9611, 0.4662, 0.6404], ["Hf", 0.2061, 0.3016, 0.7689], ["O", 0.8903, 0.9625, 0.7341], ["O", 0.3943, 0.0544, 0.8563], ["O", 0.6912, 0.5206, 0.8066], ["O", 0.7338, 0.5168, 0.8624], ["O", 0.8188, 0.6366, 0.6408], ["Nb", 0.3326, 0.5018, 0.9349], ["N", 0.2009, 0.3676, 0.9594], ["Hf", 0.5094, 0.8461, 0.9329], ["Nb", 0.9766, 0.2903, 0.6623], ["O", 0.3271, 0.2931, 0.7985], ["O", 0.8794, 0.3758, 0.9127], ["O", 0.3568, 0.1739, 0.9604], ["O", 0.1719, 0.8762, 0.9614], ["O", 0.2584, 0.1041, 0.6843], ["Hf", 0.5578, 0.0665, 0.8813], ["O", 0.6342, 0.3588, 0.668], ["O", 0.1141, 0.7569, 0.8563], ["O", 0.5102, 0.6717, 0.9149], ["O", 0.5131, 0.7513, 0.7486], ["N", 0.6635, 0.0115, 0.9107], ["Hf", 0.1996, 0.9554, 0.8681], ["O", 0.8946, 0.361, 0.6888], ["N", 0.3276, 0.0277, 0.7935], ["O", 0.3637, 0.6623, 0.9599], ["N", 0.2946, 0.6705, 0.8506], ["Hf", 0.3168, 0.6476, 0.775], ["Nb", 0.4965, 0.8152, 0.6615], ["Hf", 0.856, 0.5139, 0.9365], ["O", 0.2786, 0.7439, 0.7423], ["Hf", 0.4398, 0.3215, 0.6678], ["O", 0.7113, 0.2441, 0.8633], ["Nb", 0.3546, 0.1622, 0.8195], ["Hf", 0.0084, 0.8534, 0.9356], ["O", 0.9626, 0.8742, 0.6902], ["Nb", 0.5549, 0.495, 0.8752], ["Hf", 0.2184, 0.8711, 0.7625]]}, "definitions": "The barrier for holes is the channel's valence edge less the insulator's, and that for electrons is the insulator's conduction edge less the channel's. By our own rule, the glass's valence edge passes over one filled level for every 20 anions, which in oxides usually puts it 0.2 to 0.7 eV under the highest, and with nitrogen can put it further. Its conduction edge passes over up to as many empty levels that are spread over fewer than ten atoms.", "run_times": ["r²SCAN and HSE06 on the channel's crystal (4 atoms): 11 s on 16 vCPUs (Intel Xeon).", "melt, quench and vibrations of the glass with PET-MAD, 6 runs (105 atoms): 1,153 to 2,369 s each on 4 vCPUs (AMD EPYC, Intel Xeon).", "r²SCAN relaxation of the glass in the DFT code, 6 runs (105 atoms): 283 to 1,343 s each on 16 vCPUs (AMD EPYC, Intel Xeon).", "levels of the glass in the DFT code, once with HSE06 and twice with dielectric-dependent PBE0, 6 runs (105 atoms): 607 to 931 s each on 16 vCPUs (Intel Xeon).", "melt and quench of the insulator on the channel with PET-MAD, 10 runs (281 atoms): 701 to 1,917 s each on 16 vCPUs (AMD EPYC, Intel Xeon).", "r²SCAN relaxation of the stack in the DFT code, 10 runs (371 atoms): 555 to 1,282 s each on 16 vCPUs (AMD EPYC, Intel Xeon)."]}